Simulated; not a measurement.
{"formula": "Mg4Pd2In5", "space_group": "P2/m", "property": "electric field gradients and quadrupole couplings", "method": {"name": "r²SCAN", "program": "our DFT code", "known_error": "In our tests on 74 crystals, 83 quadrupole couplings of various elements lay typically 10% from the measured ones, and within 25% four times in five, though small ones can be far off."}, "notes": ["The gradients are for atoms at rest. Vzz is the tensor's principal value of largest size. A coupling is the size of eQVzz/h, for the isotope's tabulated quadrupole moment Q (Stone, IAEA, INDC(NDS)-0833, 2021). A site's number counts its element's sites in the structure's order.", "Spin–orbit coupling is left out, which can move the gradients at and beside In. In our tests it moved some heavy elements' by next to nothing, and Bi's in Bi₂Se₃ by over half.", "The gradient at Pd is what is left of large parts that cancel. In our repeats of gradients over 0.3 × 10²¹ V/m² that passed our other checks, our DFT code's and VASP's sizes differed by over a quarter at 3 of 36 sites of Pd and 12 of 55 of Pt."], "caution": "Some of these results are doubtful; see the notes after them.", "values": {"sites": {"Mg1": {"Vzz_1e21_V_per_m2": 0.64, "asymmetry": 0.73, "isotope": "25Mg", "quadrupole_coupling_size_MHz": 3.09, "highest_NQR_line_MHz": 0.856}, "Mg2": {"Vzz_1e21_V_per_m2": 1.11, "asymmetry": 0.24, "isotope": "25Mg", "quadrupole_coupling_size_MHz": 5.32, "highest_NQR_line_MHz": 1.58}, "Pd": {"Vzz_1e21_V_per_m2": -2.76, "asymmetry": 0.51, "isotope": "105Pd", "quadrupole_coupling_size_MHz": 44.1, "highest_NQR_line_MHz": 12.6}, "In1": {"Vzz_1e21_V_per_m2": -5.08, "asymmetry": 0.5, "Vzz_axis": "at 64° to its shortest bond (to In)", "isotope": "115In", "quadrupole_coupling_size_MHz": 94.7, "highest_NQR_line_MHz": 15.5}, "In2": {"Vzz_1e21_V_per_m2": -8.55, "asymmetry": 0.32, "Vzz_axis": "towards a neighbouring Pd", "isotope": "115In", "quadrupole_coupling_size_MHz": 160, "highest_NQR_line_MHz": 26.4}, "In3": {"Vzz_1e21_V_per_m2": -11.4, "asymmetry": 0.19, "Vzz_axis": "towards a neighbouring Pd", "isotope": "115In", "quadrupole_coupling_size_MHz": 213, "highest_NQR_line_MHz": 35.4}}}, "structure": {"cell": {"a": 7.602, "b": 3.189, "c": 9.513, "beta": 92.68}, "sites": [["Mg", "2m", 0.2983, 0, 0.5653], ["Mg", "2m", 0.301, 0, 0.1444], ["Pd", "2n", 0.4163, 0.5, 0.358], ["In", "1b", 0, 0.5, 0], ["In", "2n", 0.041, 0.5, 0.3348], ["In", "2n", 0.3501, 0.5, 0.8575]], "relaxed_in": "r²SCAN", "starting_structure": "a calculated one from the Alexandria database"}, "ground_state": {"method": "r²SCAN", "program": "our DFT code", "energy_above_hull_meV_per_atom": 15, "magnetic_order": "none"}, "notes_on_the_results": {"notes": ["At In1, a coarser mesh of k-points changes the gradient by 7%.", "By Löwdin's projections, In1's p orbital along the axis of Vzz holds 0.93 electrons, and the two across it 0.70 each on average; In2's p orbital along the axis of Vzz holds 0.98 electrons, and the two across it 0.73 each on average; In3's p orbital along the axis of Vzz holds 0.95 electrons, and the two across it 0.75 each on average. These counts move charge from anions to cations, so they compare only between sites with like neighbours, and to about 0.03 electron. In our tests such counts followed large changes of a gradient, but not always those of about 10%.", "At Mg1, Mg2 and Pd, a coarser mesh of k-points may change the gradient by up to a quarter, or by 0.04 × 10²¹ V/m² where it is small."]}, "run_times": {"this_property": ["Our DFT code, r²SCAN single point with electric field gradients, 2 runs (11 atoms): 8 s (400 k-points) and 13 s (840 k-points) on 16 vCPUs (AMD EPYC).", "Our DFT code, r²SCAN single point (11 atoms, 400 k-points): 11 s on 16 vCPUs (AMD EPYC).", "Together these used 8.5 vCPU-minutes."]}}